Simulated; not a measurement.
{"material": "amorphous Dy₀.₉Si₀.₁O₁.₃₃N₀.₁₅ on 4H-SiC", "family": "amorphous insulators on GaN and silicon carbide", "design": {"channel": "4H-SiC", "host": "Dy", "guest": "Si", "share": 0.1, "nitrogen": 0.1}, "what": "band alignment of amorphous Dy₀.₉Si₀.₁O₁.₃₃N₀.₁₅ on 4H-SiC(0001)", "method": "The line-up is the mean of 10 stacks in r²SCAN, and the insulator's edges are the median of 6 vibrating cells in dielectric-dependent PBE0. All were quenched with the learned potential PET-MAD. The channel's edges are HSE06's, with spin–orbit coupling. The code is our DFT code, but for the channel's lattice and spin–orbit shift and the permittivity, which are VASP's. The interfaces are abrupt, with no interlayer. A stack has a gap if r²SCAN gives it over 0.3 eV at its one k-point. The others are averaged in, and the barriers are unsound if they are the majority. The optical permittivity is from r²SCAN in VASP.", "check_against_measurements": {"summary": "Barriers for holes were compared with 18 photoemission values from three groups, mostly of simple oxides on GaN. A change of insulator within one group's values was 0.63 eV off, against 1.03 eV for predicting no change, but among the metal oxides alone it was hardly better than predicting no change. Barriers for electrons failed the same check (1.6 eV off, no better than no change), and oxynitrides, the interface's own dipole and the other properties are unchecked.", "properties": {"barrier for holes": {"bar": "missed, with an error in a change of 0.63 eV, where 0.5 was allowed and predicting no change gives 1.03", "least_change_taken_as_resolved": "0.65 eV"}}, "failed": {"barrier for electrons": "an error in a change of 1.63 eV, against a bar of 0.50 and 1.60 for predicting no change"}}, "known_limit": "Against 12 measured cases on GaN and SiC, ten of this method's conduction edges were within about 0.8 eV, as often high as low. MgO's was about 3 eV too low, and that of an oxide of Al and Ti 1.5 eV too high. So a change in the barrier for electrons between insulators was no better than predicting none. Where our DFT code holds a lanthanide's 4f shell in the core, it uses pslibrary's PAW files with an added f projector. That projector was set by agreement with VASP, so a repeat in VASP isn't wholly independent.", "caveats": ["The learned potential treated Dy as Y. DFT has Dy with its 4f shell in the core, so the edges leave out any 4f levels.", "By our own rule, a cell is partly crystallised if its cations' strongest Bragg peak is over half a perfect crystal's. Glassy ones have 0.15 to 0.4 of it, and some lie between.", "The hybrid's gaps of these glasses can miss those of real films by about 2 eV either way. Silica's is 9.9 eV against a measured 8.9 (Afanas'ev and Stesmans, 2000), and MgO's barriers on GaN are 2.3 eV for holes and 0.1 for electrons, against a measured 1.2 and 2.8 (Supardan and colleagues, 2019)."], "percent_of_stacks_with_a_gap": 100.0, "channel_gap_ev": 3.137, "values": {"electron_barrier_ev": 0.303, "hole_barrier_ev": 1.296, "insulator_gap_ev": 4.736, "density_g_cm3": 7.778, "optical_permittivity": 3.939}, "standard_errors_of_sampling": {"electron_barrier_ev": 0.118, "hole_barrier_ev": 0.178, "insulator_gap_ev": 0.122, "density_g_cm3": 0.086, "optical_permittivity": 0.038}, "partly_crystallised_but_counted_with_the_rest": {"stacks": "0 of 10", "cells_of_the_glass": "0 of 6"}, "definitions": "The barrier for holes is the channel's valence edge less the insulator's, and that for electrons is the insulator's conduction edge less the channel's. By our own rule, the glass's valence edge passes over one filled level for every 20 anions, which in oxides usually puts it 0.2 to 0.7 eV under the highest, and with nitrogen can put it further. Its conduction edge passes over up to as many empty levels that are spread over fewer than ten atoms.", "run_times": ["r²SCAN and HSE06 on the channel's crystal in our DFT code (8 atoms): 8 s on 16 vCPUs (Intel Xeon).", "melt, quench and vibrations of the glass with PET-MAD, 6 runs (99 atoms): 1,351 to 1,722 s each on 4 vCPUs (AMD EPYC).", "r²SCAN relaxation of the glass in our DFT code, 6 runs (99 atoms): 320 to 994 s each on 16 vCPUs (Intel Xeon).", "levels of the glass in our DFT code, once with HSE06 and twice with dielectric-dependent PBE0, 6 runs (99 atoms): 494 to 2,097 s each on 16 vCPUs (Intel Xeon).", "melt and quench of the insulator on the channel with PET-MAD, 10 runs (276 atoms): 872 to 1,793 s each on 16 vCPUs (AMD EPYC, Intel Xeon).", "r²SCAN relaxation of the stack in our DFT code, 10 runs (372 atoms): 273 to 887 s each on 16 vCPUs (AMD EPYC, Intel Xeon)."]}